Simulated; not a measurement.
{"formula": "CaLaSb4", "space_group": "Cmmm", "property": "surface energy and work function", "of": {"face": "(0 0 1)", "termination": "half a plane of Ca, with 2 Sb at 1.53 Å beneath it as cut"}, "method": {"name": "r²SCAN+rVV10 on a slab", "program": "dft", "known_error": "In our r²SCAN tests, work functions were 0.2 eV too low on average and up to 0.7 (37 faces of 16 crystals), and five elements' mean surface energies within 21% of measurement; compounds' are untested."}, "notes": ["The surface stress is rough: in our test on one face of a metal, it went from 0.8 to 1.9 N/m with the mesh and the thickness.", "The cut leaves half of one plane on each side, and a face that ends in a whole plane can have very different values.", "The cut breaks 13.1 Ca–Sb (3.27 Å) and 6.5 Sb–Sb (3.06 Å) bonds per nm², for the two new faces together.", "The slab is bare and stoichiometric. A learned potential (PET-OMat) chose its cut and starting positions, from which r²SCAN+rVV10 relaxed it. A reconstruction may have been missed, and no other thickness was tried.", "The values leave out spin–orbit coupling."], "structure": {"cell": {"a": 6.339, "b": 9.657, "c": 6.412}, "sites": [["Ca", "2a", 0, 0, 0], ["La", "2c", 0.5, 0, 0.5], ["Sb", "8m", 0.25, 0.25, 0.239]], "relaxed_in": "r²SCAN+rVV10", "starting_structure": "a calculated one from the Alexandria database", "slab": {"atoms": 24, "thickness_A": 12.8, "surface_cell": {"a": 6.34, "b": 9.66, "gamma": 90.0}}}, "values": {"surface_energy_J_per_m2": 0.65, "work_function_eV": 3.48, "tensile_surface_stress_averaged_over_directions_N_per_m": -0.4, "outer_atoms_move_out_from_slab_middle_A": {"Ca": -0.69}}, "ground_state": {"method": "r²SCAN+rVV10", "program": "dft", "energy_above_hull_meV_per_atom": 107, "magnetic_order": "none"}, "run_times": {"this_property": ["The learned potential PET-OMat, first guess at the structure, which DFT may not use (6 atoms): 10 s on 4 vCPUs (AMD EPYC).", "The learned potential PET-OMat, screening and relaxations of candidate slabs, 3 runs (at most 112 atoms): from 35 s (1 face) to 3.6 min (13 faces) on 16 vCPUs, summing to 4.8 min.", "r²SCAN+rVV10 relaxation in a fixed cell, 4 runs (cell with vacuum): from 60 s (24 atoms, 24 k-points, 6 steps) to 3.4 min (24 atoms, 35 k-points, 6 steps) on 16 vCPUs (Intel Xeon), summing to 8.4 min.", "r²SCAN+rVV10 single point, 8 runs: from 21 s (12 atoms, 594 k-points) to 1.7 min (36 atoms, 50 k-points, cell with vacuum) on 16 vCPUs, summing to 6.7 min.", "Together these used 5.3 vCPU-hours.", "These runs were for 4 cuts of its faces together."]}}